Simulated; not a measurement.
{"formula": "GeTaS2", "space_group": "P6_3/mmc", "property": "optical response and colour of a metal", "method": {"name": "r²SCAN", "program": "dft", "known_error": "In our tests on 21 metals, its reflectance near 633 nm missed the measured one by 4 percentage points in the median, but by 19 to 28 in copper, TiN and AuAl₂, and in an earlier test by 38 in VN."}, "notes": ["The spectrum is that of independent particles, without local fields or spin–orbit coupling. The free electrons' damping isn't calculated, but taken as 0.1 eV. The transitions between bands are smeared by 0.1 eV, and their lifetimes, which would smooth peaks and dips, are left out.", "A reflectance is a flat surface's at normal incidence, and the colour is that of its mirror reflection in daylight. They and ε are means over polarisations. The film is free-standing and has that mean ε, and the sunlight is AM1.5G. The sphere is far smaller than the wavelength, and a value for a range is a mean over photon energy. The dip is the lowest clear local minimum from 390 to 750 nm, and its place is only rough.", "The lowest plasmon is taken as the first energy at which ε₁ rises through zero with an ε₂ under 2, or under 5 if that zero is sharp."], "values": {"unscreened_plasma_energy_of_free_electrons_eV": 4.22, "least_unscreened_plasma_energy_over_polarisations_eV": 2.59, "polarisation_of_plasmon_and_onset": "across c", "lowest_plasmon_eV": null, "interband_onset_eV": null, "reflectance_percent": {"450 nm": 35, "550 nm": 43, "633 nm": 43, "650 nm": 41}, "permittivity_at_633_nm": {"ε1": 9.2, "ε2": 13}, "dip_in_reflectance": {"wavelength_nm": 460, "reflectance_percent": 35}, "interband_ε2": {"0.5 eV": 55, "0.75 eV": 11, "1 eV": 8.7, "1.25 eV": 10, "1.5 eV": 7.3, "2 eV": 14, "3 eV": 9.3, "5 eV": 12}, "colour_CIELAB": {"L*": 72, "a*": 0, "b*": 9, "C*": 9}, "sunlight_absorbed_by_an_opaque_piece_percent": 52, "daylight_through_a_10_nm_film_percent": 36, "width_of_hyperbolic_range_eV": 0.13, "absorption_of_a_small_sphere_in_water_um2_per_um3": {"400 to 700 nm": 16, "700 to 1350 nm": 8.7}, "mean_interband_ε2_from_800_to_2500_nm": 13}, "structure": {"cell": {"a": 3.271, "c": 16.858}, "sites": [["Ge", "2a", 0, 0, 0], ["Ta", "2c", "1/3", "2/3", 0.25], ["S", "4e", 0, 0, 0.1568]], "relaxed_in": "r²SCAN", "starting_structure": "a calculated one from the Alexandria database"}, "ground_state": {"method": "r²SCAN", "program": "dft", "energy_above_hull_meV_per_atom": 130, "magnetic_order": "none"}, "notes_on_the_results": {"notes": ["The free electrons' plasma energy is 4.22 eV (4.8 across c and 2.6 along c). The plasmon is given for light polarised across c, where the crystal conducts best. That polarisation's ε₁ first rises through zero at 1.67 eV, but with an ε₂ of 8.4 that is too damped to count as a plasmon. That polarisation has no plasmon up to 21 eV.", "Up to 8 eV, the mean ε₂ of the transitions between bands has local peaks of 70 at 0.4 eV, 15 at 2.1 eV, 10 at 3.2 eV and 14 at 5.2 eV. For light polarised across c, the ε₂ of the transitions between bands is already over 1 at 0.3 eV, the lowest energy that is looked at, so no onset is given.", "Between 0.5 and 5 eV, a small sphere of it in water absorbs with its most prominent peak at 4.12 eV, where its cross-section for each volume is 36 μm² per μm³ and ε is 1.0 + 5.9i for the polarisation that absorbs most. The sphere's plasmon needs ε₁ near −3.5 and a small ε₂.", "From 0.94 eV to 1.07 eV the crystal is hyperbolic: ε₁ is negative for one polarisation and positive for another, and in both larger in size than ε₂. The loss matters least at 1.04 eV, where ε is −15 + 12i across c and 8.1 + 6.8i along c. Its lower end is set by the positive ε₁, and just beyond it ε is 7.6 + 7.7i along c. Its upper end is set by the negative ε₁, and just beyond it ε is −13 + 13i across c."]}, "run_times": {"this_property": ["r²SCAN single point with independent-particle optics (8 atoms, 507 k-points, 96 bands, k·p interpolation between the k-points): 72 s on 4 vCPUs (Intel Xeon)."]}}